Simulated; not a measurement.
{"formula": "ZnAl2GeN4", "space_group": "I-42m", "property": "point defect", "of": {"defect": "Si on Al's site"}, "method": {"name": "HSE06 supercell at one k-point, with the atoms held where r²SCAN left them after a search in PBEsol, and corrected for its size", "program": "VASP 6.6.1, with our DFT code for the band gap and the permittivities, and pydefect 0.10.1 for the correction", "known_error": "Twenty donors' levels were 0.13 eV from measured ones on average, but the eight deeper than 0.1 eV were 0.3 off and the worst 1.2."}, "notes": ["Charges from +1 to −1 were calculated, in a supercell of 80 atoms whose images lie 9.8 Å apart. There, at one mean-value k-point, away from Γ, VASP relaxed ten defect structures with PBEsol, and then, with r²SCAN, the best at each charge that the defect held. A relaxation stops, often at its first step in the second functional, once it is predicted to gain under 4 meV more in the first or 8 meV in the second, and that gain is counted. One that runs out of steps may have up to 50 meV left. The size correction (after Kumagai and Oba) uses a static permittivity of 8.8 to 9.0 by axis.", "Only the nearest neighbours are listed, so longer bonds may be left out.", "The remaining notes are on the crystal's structure and ground state.", "The gap in r²SCAN is typically 20 to 30% too narrow, by our tests."], "caution": "Some of these results are doubtful; see the notes after them.", "structure": {"cell": {"a": 4.462, "c": 8.725}, "sites": [["Zn", "2a", 0, 0, 0], ["Al", "4d", 0, 0.5, 0.25], ["Ge", "2b", 0, 0, 0.5], ["N", "8i", 0.2334, 0.2334, 0.3693]], "relaxed_in": "r²SCAN", "starting_structure": "a calculated one from the Alexandria database"}, "values": {"host_band_gap_eV": 4.23, "stable_charges": [1, 0], "transition_levels": [{"charges": "+1/0", "above_valence_band_eV": 4.18, "below_conduction_band_eV": 0.05, "kind": "shallow donor"}]}, "ground_state": {"method": "r²SCAN", "program": "our DFT code", "energy_above_hull_meV_per_atom": 9, "magnetic_order": "none"}, "notes_on_the_results": {"notes": ["VASP then ran HSE06 on two of the defect's structures and on the perfect cell, with the atoms held. Those are the states that were stable in r²SCAN or might become so, and the hybrid hasn't tested any other charge. The valence-band top is the perfect cell's highest level, moved by r²SCAN's step from its k-point to the true top, and the gap of 4.2 eV is HSE06's by our DFT code.", "As the Fermi level rises through the gap, the defect's charge goes from +1 to 0. (+1/0) is shallow: no deeper state of its electron was found, and a hydrogen-like model with a calculated band mass of 0.28 free-electron masses binds it by roughly 0.049 eV. No negative state was found to be stable in the gap.", "Counting from the valence-band top, the study from r²SCAN's energies, in the same gap, has (+1/0) shallow, about 0.049 eV from the conduction-band bottom by a hydrogen-like model.", "At a charge of +1, it has 4 N at 1.78 Å, where Al had 4 N at 1.89 Å.", "In HSE06 some of the charge is in a band at a charge of 0, so that state is left out.", "At a charge of −1 the extra electrons spread widely from each of the search's usual starting structures that settled in PBEsol, whose conduction band lies too low. So three distorted starting structures were relaxed again at a k-point where that band lies 0.87 eV higher. The lowest structure that kept those electrons localised was relaxed in r²SCAN at the usual k-point, and kept them there too.", "These further numbers aren't settled. A state at a charge of 0 isn't counted, since some of the charge is in a band. If it is counted, then by HSE06's own states, at +1 and 0, (+1/0) lies 0.24 eV inside the conduction band. The energy of so spread an electron depends on the cell. At its one k-point, the perfect crystal's lowest empty level lies 0.67 eV above the conduction-band bottom, and the electron gains up to 0.15 eV by exchange with itself.", "A shallow level's depth isn't the hybrid's own, since the model takes its mass and permittivity from the study in r²SCAN. HSE06 often makes so wide a gap too narrow, by a few tenths of an eV or, in the widest, by over 2 eV, so levels may lie further from one edge or both than is given, and one just inside the true gap may be missed."]}, "run_times": {"this_property": ["Our DFT code, r²SCAN single point (8 atoms, 5×5×5 k-mesh): 6 s on 4 vCPUs (Intel Xeon Platinum 8259CL).", "Our DFT code, HSE06 single point (8 atoms, 75 k-points): 10 s on 16 vCPUs (AMD EPYC).", "Our DFT code, r²SCAN single point with band energies (8 atoms, 245 k-points, bands at 4 k-points): 5 s on 4 vCPUs (Intel Xeon 6975P-C).", "Our DFT code, r²SCAN DFPT Γ-point phonons, permittivity and Born charges with their ground state (8 atoms, 5×5×5 k-mesh, further k-points of its own for the field's response): 36 s on 4 vCPUs (Intel Xeon Platinum 8375C).", "pydefect, finite-size charge corrections, 11 runs: 2 to 3 s each on 4 vCPUs (AMD EPYC), summing to 23 s.", "Its runs, timed or not, include those on the perfect crystal, and the semilocal search for the defect's structures."]}}